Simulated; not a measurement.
{"formula": "CoSb3", "space_group": "Im-3", "property": "the gap and the moments in a hybrid functional", "method": {"name": "a hybrid functional, starting from the crystal as relaxed in r²SCAN", "program": "dft", "settings": {"hybrid": "r2SCAN0"}, "run_in": "r²SCAN0", "as_run": ["The DFT code calculated the crystal as relaxed in r²SCAN, with no atom moved, in r²SCAN0, which has 25% exact exchange at every range, with the rest of exchange and correlation from r²SCAN."], "in_general": "Bands and any moments are made self-consistent in the hybrid from the ground state's magnetic order, with atoms held and without spin–orbit coupling. The less a crystal screens, the more exact exchange it needs. In our tests against 125 nonmagnetic solids' measured gaps, HSE06 was mostly nearer where PBE0 gave under 5 eV, which averaged 0.5 too wide. PBE0 was nearer above. Beyond 6.5 eV both fell short. The DFT code gives the levels and the moments, and our own scripts find the band edges among them.", "caveats": ["If this gap lies between the filled and the empty d levels of Co, a hybrid may overstate it, since in pyrite HSE06 sets such levels over 1 eV farther apart than GW does (Zhang and Jiang, 2021, Front. Chem. 9, 747972)."]}, "notes": ["The DFT code calculated the crystal as relaxed in r²SCAN, with no atom moved, in r²SCAN0, which has 25% exact exchange at every range, with the rest of exchange and correlation from r²SCAN."], "structure": {"cell": {"a": 9.056}, "sites": [["Co", "8c", 0.25, 0.25, 0.25], ["Sb", "24g", 0, 0.1586, 0.334]], "relaxed_in": "r²SCAN", "starting_structure": "a measured one from the Crystallography Open Database"}, "values": {"band_gap_by_r²SCAN0_in_eV": 1.45}, "notes_on_the_results": {"notes": ["Band gap (r²SCAN0): 1.45 eV, indirect, from Γ to P. The least direct gap is 1.58 eV, at Γ. If this gap lies between the filled and the empty d levels of Co, a hybrid may overstate it, since in pyrite HSE06 sets such levels over 1 eV farther apart than GW does (Zhang and Jiang, 2021, Front. Chem. 9, 747972). r²SCAN's own gap is 0.43 eV, and direct."]}, "run_times": {"this_calculation": ["r²SCAN0 single point (16 atoms, 4×4×4 k-mesh): 2.9 min on 16 vCPUs (Intel Xeon).", "r²SCAN0 single point with band energies (16 atoms, 4×4×4 k-mesh, bands at 4 k-points): 2.9 min on 16 vCPUs (AMD EPYC).", "Together these used 93 vCPU-minutes."]}}